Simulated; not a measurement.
{"formula": "MnPt2Ag", "space_group": "P4/mmm", "property": "orbital make-up of the electronic states", "method": {"name": "r²SCAN, with Löwdin's projections of the states", "program": "our DFT code", "known_error": "In our tests on 61 crystals, our DFT code and VASP agreed within 0.05 eV on a centre and 1 point on a share nine times in ten, but another choice of orbitals often changes a share by 10 to 60% of itself, and typically moves a centre by 0.1 eV, or by 0.3 for an early metal's d and 0.7 for a metal's p."}, "notes": ["Our DFT code projects the states on free atoms' orbitals, made orthogonal by Löwdin's method, and our own script averages over energy, so counts and shares are approximate.", "A shell's centre is the mean energy of the middle 80% of its filled states, over all its element's atoms, and its marks are the means around their 10% and 90% points. Its count includes its share of the bonds, so a formally empty shell has one too.", "Energies are from the Fermi level, and states are counted down to −12 eV. A shell may have gaps between its marks, so its centre is a mean and needn't be a level. Weight in a distant band can pull a mark far out, and the centre too.", "Densities of states are of both spins, and are converged to about 5%, except beside narrow peaks and in dips. Those at the Fermi level are averaged over about 0.1 eV, so beside a steep edge they take in its tail.", "The rest of the states lies in shells that aren't named, such as most elements' outer s, or in no orbital, as between the atoms. Most metals' empty p shells aren't projected on, so their neighbours' counts and shares take in part of that weight.", "These states are calculated without spin–orbit coupling, which would split Pt 5d.", "The remaining notes are on the crystal's structure and ground state.", "r²SCAN can give a metal moments that are too large, or that the real one lacks, and can choose the wrong order."], "caution": "The crystal's structure or ground state is in some doubt; see the notes after the results.", "structure": {"cell": {"a": 2.823, "c": 7.753}, "sites": [["Mn", "1a", 0, 0, 0], ["Pt", "2h", 0.5, 0.5, 0.2299], ["Ag", "1b", 0, 0, 0.5]], "relaxed_in": "r²SCAN", "starting_structure": "a calculated one from the Alexandria database"}, "values": {"filled_shells": {"Mn 3d": {"electrons_per_atom": 5.5, "centre_eV": -3.06, "lower_mark_eV": -5.0, "upper_mark_eV": -1.0}, "Pt 5d": {"electrons_per_atom": 9.1, "centre_eV": -3.02, "lower_mark_eV": -5.4, "upper_mark_eV": -1.0}, "Ag 4d": {"electrons_per_atom": 9.8, "centre_eV": -4.38, "lower_mark_eV": -5.9, "upper_mark_eV": -2.4}}, "states_at_the_fermi_level_per_eV_per_atom": 0.4, "mean_states_per_eV_per_atom_in_ranges_from_the_fermi_level": {"−1.5 to 0 eV": 0.94, "−0.3 to 0 eV": 0.47, "0 to 0.3 eV": 0.36, "0 to 1.5 eV": 0.32}, "shares_at_the_fermi_level_percent": {"Pt 5d": 43, "Mn 3d": 15, "Ag 4d": 5, "the rest": 37}, "states_at_the_fermi_level_per_eV_per_atom_of_its_element": {"Mn 3d": 0.23, "Pt 5d": 0.35, "Ag 4d": 0.082}}, "ground_state": {"method": "r²SCAN", "program": "our DFT code", "energy_above_hull_meV_per_atom": 41, "magnetic_order": "antiferromagnetic"}, "notes_on_the_results": {"notes": ["Within 1.5 eV of the Fermi level the density of states, per eV and atom and averaged over about 0.1 eV, is highest (1.42) at −1.15 eV. Within 1.5 eV of the Fermi level it is lowest (0.17) at +0.75 eV.", "The remaining notes are on the crystal's structure and ground state.", "A non-collinear magnetic order, of which none was calculated, is likely to be lower.", "In its magnetic order, a distortion shifts atoms by up to 0.03 Å, which is averaged out in the structure that is given."]}, "run_times": {"this_property": ["Our DFT code, r²SCAN single point with density of states (16 atoms, 8×8×8 k-mesh, 14×14×14 k-mesh for the density of states, spin-polarised): 4.5 min on 16 vCPUs (Intel Xeon)."]}}